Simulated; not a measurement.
{"material": "amorphous SiO₂/largely crystalline HfO₂ with an oxide layer of 50% Be and 50% Tm", "family": "dipole layers between amorphous silica and largely crystalline hafnia", "design": {"dopant": "Be", "codopant": "Tm", "share": 50}, "added_cations_1e14_per_cm2": {"Be": 3.63, "Tm": 3.63}, "method": "Learned potentials made this structure. NEP89 quenched the two films, and PET-MAD relaxed them, and then, with every mass set to 25 u, melted the middle of the stack at 5000 K, held it at 3200 K for 4.5 ps, cooled it to 1400 K in 9 ps and then to 100 K, and relaxed it. r²SCAN in our DFT code at 500 eV (PAW, Γ point, dipole correction) then relaxed it for up to 12 steps, towards 0.12 eV/Å. Atoms tagged 0 stayed where the potentials put them, and those tagged 2 moved as one body. The undoped stacks' and crystalline oxides' values were calculated beforehand in our DFT code, with the same PAW files. A threshold shift is the vacuum step of a blank, which is the same stack with a layer of HfO₂, less this stack's. The learned potential is poor for open 4f shells, so it melted Lu in place of Tm, and only the DFT relaxation tells the two apart. There Tm is trivalent, with its 4f electrons held in the core, so their levels are left out of the gap.", "check_against_measurements": "This method missed its check: for six elements, differences between mean shifts were 0.32 V off, where 0.25 was allowed and predicting no change gives 0.44. That supports a large change's direction, and not its size. The other quantities are unchecked. No measured shift was compared for Be. No measured shift was compared for Tm.", "limits": "There is no silicon channel, gate metal or fixed charge, and the layer was put at the interface by hand. The potentials have no explicit long-range electrostatics. PET-MAD's energies favour large dipoles more than r²SCAN's do, so it probably exaggerates differences between layers. The slab's free faces can set its gap. The melt's height is fixed by an assumed volume for each oxide, which the added thickness mostly repeats.", "note": "This is one small glass. Its step scatters from glass to glass by 0.6 to 1.2 V, depending on the layer, so only the mean of many is a prediction. A state's shares are as our DFT code divides it among the atoms, and another division would give other shares.", "caution": "Some of these results are doubtful; see the notes after them.", "zero_of_the_shifts": "The blank only adds HfO₂ to HfO₂, which should shift nothing, yet its vacuum step lies 0.26 ± 0.05 V from that of the stack with no layer, for an unknown cause. So the zero of these shifts is unsure by about that much, and those from the blank were mostly more negative than the measured ones. This layer's mean shift is negative from the blank and positive from the stack with no layer, so the calculation doesn't show which way it moves a threshold.", "threshold_shift_of_all_cells_V": {"mean": -0.06, "standard_error": 0.083, "cells": 127, "mean_from_the_stack_with_no_layer": 0.203}, "r2SCAN": {"vacuum_step_hafnia_less_silica_eV": -1.039, "slab_gap_eV": 4.429, "highest_filled_state_shares": {"Si": 0.0, "O": 0.95, "Hf": 0.05, "Be": 0.0, "Tm": 0.0}, "lowest_empty_state_shares": {"Si": 0.0, "O": 0.39, "Hf": 0.6, "Be": 0.0, "Tm": 0.0}, "threshold_shift_V": -0.894, "largest_force_left_eV_per_angstrom": 0.073, "dopants": {"Be": {"effective_coordination_number": 2.95, "oxygen_bond_angstrom": 1.537, "share_of_its_oxygens_on_Si": 0.36, "share_of_its_oxygens_on_Hf": 0.55}, "Tm": {"effective_coordination_number": 5.53, "oxygen_bond_angstrom": 2.253, "share_of_its_oxygens_on_Si": 0.39, "share_of_its_oxygens_on_Hf": 0.74}}, "Si_O_Si_bridges": 43, "oxygens_on_one_Si": 10, "O_O_bonds": 0}, "structure_from_the_learned_potentials": {"cell_angstrom": [10.5, 10.5, 28.0], "elements": "Si O O O O Si Si O O O Si O Si O O Si Si O Si Si O O O O O O O Si O O Si O O O O O O O Si O Si Si O O Si O Si O O O O Si O O O O Si O O O Si O O Si O O Si O O Si Si Si O Hf Hf O O O O O O O O Hf O Hf O O O O O Hf O Hf O Hf O O O O O Hf Hf O O Hf Hf O O O O O Hf Hf O O O O Hf Hf O O O O Hf Hf O O O O Hf Hf O O Hf Hf O Hf Hf O O O Hf O Be O O Tm O Be Tm O Tm Be O Be Tm O O O O O", "tags": "000001011011011100101010101100101100001101100101011011011110000110100100221222121111112221212121122121112212111222111122122112111222222112212211111111111111111111", "positions_angstrom": [[2.89, 8.423, 5.594], [7.888, 6.806, 5.943], [8.286, 2.009, 6.921], [9.665, 8.575, 5.446], [4.387, 8.602, 5.019], [6.325, 5.897, 14.29], [6.776, 9.222, 8.476], [4.233, 3.406, 9.653], [9.508, 4.673, 12.99], [8.072, 8.752, 7.612], [9.691, 0.827, 12.269], [0.261, 5.92, 9.999], [1.938, 3.24, 6.661], [7.378, 10.45, 9.374], [5.911, 10.078, 11.582], [9.493, 5.029, 9.565], [1.843, 8.073, 8.136], [3.144, 2.26, 6.182], [9.106, 8.587, 13.653], [1.388, 6.0, 6.136], [5.996, 8.325, 9.624], [4.971, 0.527, 5.429], [3.855, 9.816, 10.133], [1.742, 9.541, 5.237], [8.411, 5.416, 10.722], [8.966, 5.626, 8.131], [1.647, 3.185, 14.751], [8.572, 5.864, 12.284], [0.643, 9.047, 7.594], [0.4, 2.81, 6.357], [0.467, 2.072, 9.734], [2.182, 4.626, 5.898], [2.008, 1.119, 9.542], [7.4, 6.39, 15.438], [7.006, 9.18, 5.184], [5.868, 2.868, 5.874], [1.496, 6.551, 7.668], [10.315, 5.756, 5.839], [2.695, 0.256, 10.658], [8.49, 0.878, 15.81], [8.16, 8.385, 6.018], [6.92, 0.586, 10.788], [7.06, 5.864, 12.858], [10.125, 0.452, 5.967], [8.85, 5.644, 6.507], [1.654, 3.227, 10.73], [0.329, 9.528, 6.056], [1.918, 7.991, 9.746], [4.987, 1.571, 7.933], [9.907, 3.447, 9.623], [2.439, 0.424, 12.181], [9.874, 1.693, 6.938], [10.433, 1.042, 10.885], [6.201, 1.975, 10.363], [2.157, 7.042, 5.159], [9.978, 9.897, 12.994], [5.041, 8.873, 10.847], [2.814, 5.495, 9.941], [9.2, 7.335, 12.57], [5.635, 9.435, 7.349], [4.702, 1.822, 6.34], [6.578, 3.609, 8.235], [3.113, 8.473, 7.211], [1.66, 6.526, 10.473], [10.019, 2.174, 13.119], [1.97, 3.516, 8.246], [2.712, 3.921, 9.647], [10.328, 1.296, 8.423], [8.047, 4.34, 6.043], [5.524, 2.649, 9.048], [7.188, 3.207, 6.765], [5.518, 9.542, 5.736], [3.495, 2.096, 21.153], [10.495, 0.625, 22.546], [3.25, 7.0, 13.347], [6.991, 2.095, 21.158], [5.24, 4.583, 22.923], [5.246, 7.024, 22.974], [5.327, 8.67, 19.266], [5.247, 9.832, 22.919], [1.811, 3.345, 19.411], [9.794, 8.098, 15.072], [8.749, 8.488, 19.281], [3.439, 7.894, 18.849], [3.034, 4.89, 13.379], [0.149, 4.053, 18.559], [10.492, 4.623, 20.966], [10.489, 7.347, 21.161], [0.0, 9.874, 20.962], [7.241, 8.661, 17.043], [1.748, 9.829, 22.917], [8.728, 7.252, 16.782], [3.492, 4.624, 20.968], [3.311, 4.592, 18.641], [10.493, 2.098, 21.16], [6.92, 4.553, 18.82], [10.271, 2.597, 17.248], [3.493, 7.344, 21.164], [8.741, 4.583, 22.922], [4.327, 4.219, 16.846], [6.997, 7.342, 21.155], [2.922, 4.648, 15.415], [10.465, 9.639, 18.814], [8.841, 0.457, 18.803], [1.747, 1.771, 22.97], [3.496, 0.625, 22.544], [5.13, 2.278, 17.126], [8.739, 7.027, 22.981], [7.265, 6.242, 17.959], [5.07, 6.934, 14.559], [8.688, 3.517, 19.225], [3.499, 9.869, 20.963], [6.993, 5.877, 22.55], [8.741, 3.213, 21.448], [5.6, 1.859, 15.217], [7.546, 2.777, 13.815], [3.259, 1.707, 17.13], [7.02, 3.369, 17.192], [6.992, 0.627, 22.549], [8.743, 8.463, 21.446], [6.395, 0.883, 17.947], [1.741, 4.579, 22.922], [8.747, 9.836, 22.914], [1.807, 4.249, 17.14], [8.376, 1.837, 17.437], [1.742, 8.46, 21.446], [0.159, 8.04, 17.462], [3.583, 8.388, 16.979], [9.971, 5.763, 17.765], [5.241, 1.776, 22.976], [5.242, 3.215, 21.448], [5.246, 8.461, 21.447], [1.737, 7.022, 22.976], [6.994, 9.873, 20.965], [10.488, 5.875, 22.552], [7.077, 9.683, 18.817], [0.855, 0.054, 17.304], [1.744, 3.213, 21.446], [3.49, 5.875, 22.553], [1.729, 8.798, 19.401], [8.741, 1.776, 22.975], [6.994, 4.62, 20.967], [1.495, 1.726, 16.297], [5.156, 3.467, 19.192], [6.256, 3.141, 14.523], [5.609, 4.484, 14.569], [8.055, 0.834, 11.936], [1.62, 8.779, 15.847], [4.415, 7.789, 11.816], [0.672, 6.711, 18.089], [7.179, 0.632, 14.297], [1.759, 0.336, 14.898], [1.172, 3.956, 12.813], [2.203, 10.238, 13.562], [7.628, 9.12, 13.893], [8.889, 3.238, 13.365], [5.582, 7.256, 16.769], [1.994, 6.267, 18.76], [2.458, 8.747, 13.824], [2.356, 6.543, 15.293], [1.668, 6.58, 12.06], [4.593, 6.214, 18.515]]}, "structure_after_r2SCAN": {"cell_angstrom": [10.5, 10.5, 28.0], "elements": "Si O O O O Si Si O O O Si O Si O O Si Si O Si Si O O O O O O O Si O O Si O O O O O O O Si O Si Si O O Si O Si O O O O Si O O O O Si O O O Si O O Si O O Si O O Si Si Si O Hf Hf O O O O O O O O Hf O Hf O O O O O Hf O Hf O Hf O O O O O Hf Hf O O Hf Hf O O O O O Hf Hf O O O O Hf Hf O O O O Hf Hf O O O O Hf Hf O O Hf Hf O Hf Hf O O O Hf O Be O O Tm O Be Tm O Tm Be O Be Tm O O O O O", "tags": "000001011011011100101010101100101100001101100101011011011110000110100100221222121111112221212121122121112212111222111122122112111222222112212211111111111111111111", "positions_angstrom": [[2.89, 8.423, 5.594], [7.888, 6.806, 5.943], [8.286, 2.009, 6.921], [9.665, 8.575, 5.446], [4.387, 8.602, 5.019], [6.332, 6.079, 14.227], [6.776, 9.222, 8.476], [4.23, 3.426, 9.635], [9.453, 4.825, 12.981], [8.072, 8.752, 7.612], [9.694, 0.935, 12.233], [0.275, 5.908, 9.98], [1.938, 3.24, 6.661], [7.36, 10.48, 9.334], [5.912, 10.112, 11.549], [9.486, 5.044, 9.563], [1.843, 8.073, 8.136], [3.144, 2.26, 6.182], [9.094, 8.71, 13.595], [1.388, 6.0, 6.136], [6.024, 8.32, 9.621], [4.971, 0.527, 5.429], [3.894, 9.854, 10.037], [1.742, 9.541, 5.237], [8.408, 5.494, 10.693], [8.966, 5.626, 8.131], [1.562, 3.353, 14.699], [8.554, 6.009, 12.236], [0.643, 9.047, 7.594], [0.4, 2.81, 6.357], [0.484, 2.101, 9.715], [2.182, 4.626, 5.898], [2.033, 1.166, 9.478], [7.394, 6.584, 15.369], [7.006, 9.18, 5.184], [5.868, 2.868, 5.874], [1.496, 6.551, 7.668], [10.315, 5.756, 5.839], [2.757, 0.316, 10.574], [8.462, 1.062, 15.67], [8.16, 8.385, 6.018], [6.919, 0.617, 10.75], [7.033, 6.072, 12.776], [10.125, 0.452, 5.967], [8.85, 5.644, 6.507], [1.648, 3.258, 10.707], [0.329, 9.528, 6.056], [1.918, 7.999, 9.744], [4.987, 1.571, 7.933], [9.895, 3.461, 9.619], [2.557, 0.51, 12.099], [9.874, 1.693, 6.938], [10.49, 1.065, 10.872], [6.18, 1.998, 10.356], [2.157, 7.042, 5.159], [9.98, 10.025, 12.991], [5.05, 8.909, 10.802], [2.828, 5.516, 9.933], [9.209, 7.477, 12.49], [5.635, 9.435, 7.349], [4.702, 1.822, 6.34], [6.578, 3.609, 8.235], [3.113, 8.473, 7.211], [1.659, 6.535, 10.453], [9.983, 2.326, 13.016], [1.97, 3.516, 8.246], [2.714, 3.942, 9.637], [10.328, 1.296, 8.423], [8.047, 4.34, 6.043], [5.515, 2.662, 9.039], [7.188, 3.207, 6.765], [5.518, 9.542, 5.736], [3.479, 2.251, 21.03], [10.479, 0.78, 22.423], [3.236, 7.085, 13.295], [6.975, 2.25, 21.034], [5.224, 4.738, 22.8], [5.23, 7.179, 22.85], [5.313, 8.839, 19.125], [5.231, 9.987, 22.796], [1.798, 3.491, 19.293], [9.782, 8.227, 15.011], [8.733, 8.638, 19.134], [3.407, 8.101, 18.726], [3.06, 4.979, 13.344], [0.133, 4.205, 18.458], [10.476, 4.778, 20.842], [10.473, 7.502, 21.037], [-0.016, 10.03, 20.838], [7.213, 8.846, 16.939], [1.732, 9.985, 22.794], [8.702, 7.423, 16.759], [3.476, 4.779, 20.844], [3.285, 4.79, 18.566], [10.477, 2.253, 21.036], [6.91, 4.69, 18.702], [10.271, 2.752, 17.13], [3.477, 7.5, 21.04], [8.725, 4.738, 22.798], [4.298, 4.37, 16.762], [6.981, 7.498, 21.031], [2.867, 4.78, 15.373], [10.446, 9.796, 18.697], [8.818, 0.612, 18.668], [1.731, 1.926, 22.846], [3.48, 0.78, 22.421], [5.1, 2.442, 17.01], [8.723, 7.182, 22.857], [7.215, 6.405, 17.876], [5.053, 7.094, 14.476], [8.665, 3.648, 19.106], [3.483, 10.024, 20.839], [6.977, 6.032, 22.427], [8.725, 3.368, 21.325], [5.558, 2.039, 15.106], [7.483, 2.887, 13.636], [3.222, 1.862, 16.988], [7.004, 3.525, 17.065], [6.976, 0.782, 22.425], [8.727, 8.618, 21.322], [6.365, 1.057, 17.839], [1.725, 4.734, 22.798], [8.731, 9.991, 22.79], [1.765, 4.506, 17.08], [8.37, 2.007, 17.312], [1.726, 8.616, 21.322], [0.158, 8.18, 17.38], [3.529, 8.575, 16.857], [9.926, 5.926, 17.722], [5.225, 1.931, 22.852], [5.226, 3.37, 21.325], [5.23, 8.616, 21.323], [1.721, 7.177, 22.852], [6.978, 10.028, 20.842], [10.472, 6.03, 22.428], [7.054, 9.87, 18.702], [0.798, 0.178, 17.146], [1.728, 3.368, 21.322], [3.474, 6.03, 22.43], [1.71, 9.0, 19.286], [8.725, 1.931, 22.852], [6.978, 4.776, 20.843], [1.463, 1.822, 16.154], [5.145, 3.637, 19.082], [6.241, 3.294, 14.398], [5.663, 4.659, 14.52], [8.069, 0.894, 11.864], [1.552, 8.898, 15.709], [4.38, 7.84, 11.749], [0.644, 6.858, 18.023], [7.114, 0.764, 14.183], [1.782, 0.458, 14.757], [1.136, 4.14, 12.754], [2.236, 10.328, 13.447], [7.613, 9.241, 13.812], [8.842, 3.372, 13.264], [5.562, 7.434, 16.691], [1.958, 6.463, 18.724], [2.401, 8.832, 13.678], [2.324, 6.68, 15.201], [1.624, 6.558, 12.042], [4.537, 6.408, 18.389]]}, "notes_on_the_results": {"known_limit": "Where our DFT code holds a lanthanide's 4f shell in the core, it uses pslibrary's PAW files with an added f projector. That projector was set by agreement with VASP, so a repeat in VASP isn't wholly independent. "}, "run_times": ["melt and quench of 2 cells with the learned potential PET-MAD, 64 runs (162 atoms): 2,083 to 5,245 s each on 4 vCPUs (AMD EPYC, Intel Xeon).", "r²SCAN relaxation in our DFT code, 128 runs (162 atoms): 116 to 1,040 s each on 16 vCPUs (AMD EPYC, Intel Xeon).", "HSE06 single point in our DFT code, 4 runs (162 atoms): 441 to 1,067 s each on 16 vCPUs (AMD EPYC, Intel Xeon)."]}